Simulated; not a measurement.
{"formula": "Ca4TcN5", "space_group": "I4", "property": "spin–orbit splittings at the band edges", "method": {"name": "r²SCAN with spin–orbit coupling", "program": "dft", "known_error": "In our tests on 11 semiconductors with no atom heavier than tellurium, r²SCAN's split-off energies were typically 5% under the measured ones (in Carrier and Wei, arXiv:cond-mat/0403409), while its gaps are usually too narrow, and its spin splittings have had only one test against measurement (Sakano et al., arXiv:1205.3005)."}, "notes": ["The bands, and so the gap, were made self-consistent with spin–orbit coupling, with no atom moved.", "Coordinates of k are in the reciprocal axes of the conventional cell.", "The remaining notes are on the crystal's structure and ground state.", "The gap in r²SCAN is typically 20 to 30% too narrow, by our tests."], "values": {"r²SCAN_gap_without_the_coupling_eV": 1.31, "r²SCAN_gap_with_the_coupling_eV": 1.28, "valence_top_at": "near k = (0.01, 0, 0.05)", "conduction_bottom_at": "near k = (0.65, 0, 0.35)", "valence_spin_splitting_meV": 29, "valence_spin_splitting_coefficient_α_eV_Å": 0.24, "conduction_spin_splitting_meV": 31}, "structure": {"cell": {"a": 7.4, "c": 5.04}, "sites": [["Ca", "8c", 0.1062, 0.3015, 0], ["Tc", "2a", 0, 0, 0.435], ["N", "2a", 0, 0, 0.0847], ["N", "8c", 0.0825, 0.2546, 0.5065]], "relaxed_in": "r²SCAN", "starting_structure": "a calculated one from the Alexandria database"}, "ground_state": {"method": "r²SCAN", "program": "dft", "energy_above_hull_meV_per_atom": 1, "magnetic_order": "none"}, "notes_on_the_results": {"notes": ["Without the coupling, neither edge is a threefold level that lies clear of the other bands, so no split-off energy is given.", "Spins at the valence edge: the band's two branches lie 29 meV apart. The edge lies 0.066 Å⁻¹ from Γ, where time reversal makes them meet, and 7.9 meV higher than the band there. Near Γ they part by 2αk, with a linear coefficient α of 0.24 eV Å along [0 0 1] and next to nothing across it. The spins keep mostly to one axis, along [0 0 1]. Their component along it makes up 100% of their squared length, with each direction of k weighted by its splitting squared. Rashba's pattern makes up 0% of the spins' squared length, with the same weights.", "Spins at the conduction edge: the band's two branches lie 31 meV apart. The edge is a valley away from the k-points at which time reversal makes them meet, so it has no linear coefficient. Of such points the band comes nearest to the edge at the zone-boundary point k = (0.5, 0, 0.5), 17 meV higher, near which its branches part by 2αk, with α of 0.14 eV Å roughly along [3 2 0], 0.07 roughly along [1 −2 −3], and next to nothing at right angles to both."]}, "run_times": {"this_property": ["r²SCAN+SOC single point with band energies (10 atoms, 81 k-points, with a search for the band edges over many further k-points): 14 s on 16 vCPUs (Intel Xeon)."]}}